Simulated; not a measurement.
{"formula": "Na4US5", "space_group": "I4/m", "property": "refractive index and optical absorption", "method": {"name": "r²SCAN by independent particles, moved to HSE06's gap, without excitons, local fields, phonons or spin–orbit coupling", "program": "dft", "known_error": "In our tests on 54 crystals with direct gaps over 1.2 eV, it missed the refractive index measured below the gap by 3% on average, while Abbe numbers were about a quarter too high, and absorption near the edge was often only half the measured."}, "notes": ["With an empty 5f shell, the real absorption can begin far under HSE06's gap. UO₃'s begins about 1 eV under it (Wei et al., Chem. Sci. 16, 6744, 2025), and uranyl salts absorb from 2.5 eV (Skrodzki et al., Sci. Rep. 8, 11629, 2018), though our HSE06 gives UO₂F₂ a gap of 5.0 eV. If p, d or f levels of uranium form a band edge, spin–orbit coupling mixes them, which can brighten a weak or forbidden transition, though not one that parity forbids. r²SCAN misplaces the f levels of uranium, so the transitions from or to them are unreliable.", "The onsets share the error of HSE06's gap. In our three tests on gaps that end in an empty f level, HSE06 without spin–orbit coupling lay 0 to 1.1 eV above the measured optical gap.", "Coordinates of k are in the reciprocal axes of the conventional cell.", "The remaining notes are on the crystal's structure and ground state.", "With spin–orbit coupling a gap in r²SCAN is usually too narrow, so it needn't be nearer the real one than the gap without."], "caution": "Some of these results are doubtful; see the notes after them.", "structure": {"cell": {"a": 8.969, "c": 5.518}, "sites": [["Na", "8h", 0.1988, 0.4006, 0], ["U", "2a", 0, 0, 0], ["S", "2b", 0, 0, 0.5], ["S", "8h", 0.0836, 0.7326, 0]], "relaxed_in": "r²SCAN", "starting_structure": "a calculated one from the Open Quantum Materials Database"}, "values": {"refractive_index_at_long_wavelengths": 2.37, "electronic_permittivity": 5.59, "refractive_index_at_589_nm": 2.85, "refractive_index_at_589_nm_by_polarisation": {"across c": 2.74, "along c": 3.06}, "birefringence_at_long_wavelengths": 0.009, "birefringence_at_589_nm": 0.32, "abbe_number": null, "onset_of_direct_absorption_at_1_per_μm_eV": 2.18, "onset_above_band_gap_eV": 0.11, "onset_of_direct_absorption_at_10_per_μm_eV": 2.37, "direct_absorption_at_589_nm_per_μm": 0, "efficiency_of_an_ideal_solar_cell_0.5_μm_thick_by_direct_absorption_percent": 17.6}, "ground_state": {"method": "r²SCAN", "program": "dft", "energy_above_hull_meV_per_atom": 31, "magnetic_order": "none"}, "notes_on_the_results": {"notes": ["Every transition is moved up by 1.04 eV, which makes the least direct gap 2.13 eV, as in HSE06. The band gap in HSE06 is 2.07 eV, and without phonons nothing is absorbed between the two.", "The transition across r²SCAN's least direct gap, at a point near k = (0.75, 0, 0), is forbidden or nearly so: its Kane energy 2|p|²/m is under 0.01 eV. No transition at that point up to 3.0 eV higher has a mean Kane energy of 1 eV.", "The polarisations' onsets lie close together: their spread, from where one reaches 1 per μm to where all do, is 0.01 eV.", "Up to 9 eV, the mean ε₂, smoothed by 0.1 eV, has 5 peaks, of which the lowest in energy and the most prominent are 6.5 at 2.6 eV, 4.8 at 3.4 eV, 6.1 at 5.4 eV and 4.9 at 6.2 eV.", "The mean index rises by 0.2122 from 656 to 486 nm, for an Abbe number of 8.7, which doesn't count, since the crystal absorbs at or near those wavelengths.", "Sunlight (AM1.5G) offers 13.0 mA/cm² above the band gap of 2.07 eV, of which a film 500 nm thick on a mirror, with no reflection at its front, absorbs 10.8 by direct transitions. With only the radiative loss of a perfect absorber with that gap, a film's efficiency would be 17.6%.", "Spin–orbit coupling, which is left out, narrows the least direct gap by 0.36 eV, and may move the onsets by as much. The absorption at 589 nm could then be much stronger. A solar cell's efficiency could be far from this one.", "The remaining notes are on the crystal's structure and ground state.", "At its size, the gap in r²SCAN is typically 20 to 40% too narrow, by our tests, and can be under half the real one."]}, "run_times": {"this_property": ["HSE06 single point with band energies (10 atoms, 81 k-points, bands at 5 k-points): 88 s on 16 vCPUs (AMD EPYC).", "r²SCAN single point with independent-particle optics (10 atoms, 96 k-points, 48-point k-mesh for the optics, 94 bands, k·p interpolation between the k-points): 51 s on 4 vCPUs (Intel Xeon).", "r²SCAN single point with independent-particle optics (10 atoms, 96 k-points, 1 k-point for the optics, 27 empty bands): 16 s on 4 vCPUs (Intel Xeon).", "Together these used 28 vCPU-minutes."]}}